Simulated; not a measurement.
{"formula": "Cu3Sn", "space_group": "Cmcm", "property": "vacancy", "of": {"defect": "Sn vacancy", "site": ["Sn", "4c", 0, 0.9171, 0.25], "ends_as": "Cu on Sn's site beside a vacancy of Cu", "charge": 0}, "method": {"name": "r²SCAN supercell, relaxed in a fixed cell", "program": "dft", "known_error": "In 25 pure metals the vacancy's energy was 0.3 eV from the measured one on average and up to 1.1 eV off; no alloy or metallic compound was checked, and of magnetic compounds only two oxides, whose O vacancies were 0.3 and 0.9 eV too high."}, "notes": ["It is in a supercell of 128 atoms that repeats every 10.2 Å.", "An element's sites are numbered in the order in which the structure lists them.", "The values leave out spin–orbit coupling.", "The remaining notes are on the crystal's structure and ground state.", "r²SCAN puts grey tin, the reference for Sn, about 0.1 eV per atom too far below white tin, the metal (against the real difference in Mehl et al., arXiv:2010.07168). So a metal's formation energy can be about 0.1 eV too high for each Sn atom, as our fit to measured intermetallics also finds, with a wide scatter. That changes its energy above the hull only where elemental Sn is a competing phase."], "caution": "Some of these results are doubtful; see the notes after them.", "values": {"formation_energy_with_its_atom_put_in_its_element_eV": 0.77, "the_same_with_no_atom_moved_eV": 1.76, "element_as": "grey Sn (space group Fd-3m)", "change_of_net_moment_muB": 0.0}, "structure": {"cell": {"a": 5.465, "b": 38.391, "c": 4.28}, "sites": [["Cu", "4c", 0, 0.0376, 0.25], ["Cu", "4c", 0, 0.1617, 0.25], ["Cu", "4c", 0, 0.2872, 0.25], ["Cu", "4c", 0, 0.4131, 0.25], ["Cu", "8g", 0.2373, 0.9805, 0.25], ["Cu", "8g", 0.2441, 0.6055, 0.25], ["Cu", "8g", 0.2463, 0.7307, 0.25], ["Cu", "8g", 0.2484, 0.8557, 0.25], ["Sn", "4c", 0, 0.5426, 0.25], ["Sn", "4c", 0, 0.6681, 0.25], ["Sn", "4c", 0, 0.793, 0.25], ["Sn", "4c", 0, 0.9171, 0.25]], "relaxed_in": "r²SCAN", "starting_structure": "a measured one from the Crystallography Open Database"}, "ground_state": {"method": "r²SCAN", "program": "dft", "energy_above_hull_meV_per_atom": 30, "magnetic_order": "none"}, "notes_on_the_results": {"notes": ["Of the sites that DFT relaxed, the cheapest is Sn4.", "Relaxing moves the nearest atoms: 12 Cu by 0.09 to 2.68 Å inwards. One Cu atom moves into the empty site and leaves its own, so the defect is an antisite beside a vacancy of Cu. The distances that shorten by 0.4 Å or more, to under 3.6 Å, are 1 Cu–Cu from 3.79 to 2.57 Å, 1 Cu–Cu from 3.93 to 2.58 Å, 2 Cu–Cu from 5.16 to 2.63 Å, 1 Cu–Cu from 4.28 to 2.60 Å and 2 Cu–Cu from 4.74 to 2.62 Å.", "A learned potential (PET-OMat) gave DFT its first guesses. It also pushed the atoms around this vacancy to look for other minima, and the lowest that it reached in that way led DFT to the form that counts. Such a search can miss a still lower one. Also relaxed: Sn2 from a pushed guess, 0.05 eV higher (its largest move is Cu's 2.69 Å and its shortest new contact is Cu–Cu at 2.59 Å); Sn3 from a pushed guess, 0.06 eV higher (its largest move is Cu's 2.70 Å and its shortest new contact is Cu–Cu at 2.59 Å); Sn1 from a pushed guess, 0.12 eV higher (its largest move is Cu's 2.73 Å and its shortest new contact is Cu–Cu at 2.60 Å); Sn4 from its first guess, 0.68 eV higher; Sn3 from its first guess, 0.79 eV higher; Sn2 from its first guess, 0.80 eV higher; Sn1 from its first guess, 0.81 eV higher. Part of that comparison is only on the relaxation's coarser k-points.", "The crystal lies above a mixture that has elemental Sn, so Sn's chemical potential in it may be above the element's, which would raise the energy by as much."]}, "run_times": {"this_property": ["Choice of a supercell: 1 s on 16 vCPUs (Intel Xeon).", "The learned potential PET-OMat, relaxations of a supercell with a vacancy (127 atoms, 4 defect positions): 81 s on 16 vCPUs (AMD EPYC).", "r²SCAN relaxation in a fixed cell, 9 runs (12 k-points, 4 steps): from 3.0 min (127 atoms) to 4.9 min (128 atoms) on 16 vCPUs (AMD EPYC), summing to 35 min.", "r²SCAN single point, 19 runs (127 atoms, 12 k-points): from 3.2 min to 11 min (spin-polarised) on 16 vCPUs, summing to 1.7 h.", "r²SCAN single point, 2 runs (32 atoms): 32 s (48 k-points) and 5.1 min (384 k-points) on 4 vCPUs.", "r²SCAN single point (127 atoms, 12 k-points): 5 s on one H100 GPU.", "r²SCAN single point, 4 runs (127 atoms, 96 k-points): 13 to 20 min each on 32 vCPUs, summing to 65 min.", "Together these used 71 vCPU-hours and 5 s of an H100.", "Its runs, timed or not, include those on the perfect crystal, but not any shared ones behind its element's energy."]}}